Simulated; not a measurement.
{"formula": "CdSiSb2", "space_group": "I-42d", "property": "point defect", "of": {"defect": "Sb on Cd's site"}, "method": {"name": "HSE06 supercell at one k-point, with the atoms held where r²SCAN+rVV10 left them after a search in PBEsol, and corrected for its size", "program": "VASP 6.6.1, with our DFT code for the band gap and the permittivities, our DFT code for the step to the valence-band top, and pydefect 0.10.1 for the correction", "known_error": "This sort of defect wasn't checked systematically, but donors' levels deeper than 0.1 eV were 0.3 eV from measured ones on average, and anion vacancies' 0.5 eV. Any check of this hybrid's levels against measurement, here or in the notes, used r²SCAN's step from the supercell's highest filled level to the valence-band top. None was repeated with the hybrid's own step, which is used here. That step is calculated in our DFT code, and is taken to be the same in VASP."}, "notes": ["Charges from +3 to −3 were calculated, in a supercell of 48 atoms whose images lie 11.6 Å apart. There, at one mean-value k-point, away from Γ, VASP relaxed 25 defect structures with PBEsol, and then, with r²SCAN+rVV10, the best at each charge that the defect held. A relaxation stops, often at its first step in the second functional, once it is predicted to gain under 4 meV more in the first or 8 meV in the second, and that gain is counted. One that runs out of steps may have up to 50 meV left. The size correction (after Kumagai and Oba) uses a static permittivity of 16.0.", "Only the nearest neighbours are listed, so longer bonds may be left out.", "The remaining notes are on the crystal's structure and ground state.", "Without spin–orbit coupling, a narrow gap in r²SCAN+rVV10 of a compound of Sb, Te, Hg or Tl can be too wide as well as too narrow.", "With spin–orbit coupling a gap in r²SCAN+rVV10 is usually too narrow, so it needn't be nearer the real one than the gap without."], "caution": "Some of these results are doubtful; see the notes after them.", "values": {"host_band_gap_eV": 0.94, "stable_charges": [2, 1, -1], "transition_levels": [{"charges": "+2/+1", "above_valence_band_eV": 0.06, "below_conduction_band_eV": 0.88}, {"charges": "+1/-1", "above_valence_band_eV": 0.69, "below_conduction_band_eV": 0.24}]}, "structure": {"cell": {"a": 6.318, "c": 11.984}, "sites": [["Cd", "4a", 0, 0, 0], ["Si", "4b", 0, 0, 0.5], ["Sb", "8d", 0.2788, 0.25, 0.125]], "relaxed_in": "r²SCAN+rVV10", "starting_structure": "a calculated one from the Alexandria database"}, "ground_state": {"method": "r²SCAN+rVV10", "program": "our DFT code", "energy_above_hull_meV_per_atom": 79, "magnetic_order": "none"}, "notes_on_the_results": {"notes": ["VASP then ran HSE06 on seven of the defect's structures and on the perfect cell, with the atoms held. Those are the states that were stable in r²SCAN or might become so, and the hybrid hasn't tested any other charge. The valence-band top is the perfect cell's highest level, moved by HSE06's own step from its k-point to the true top, and the gap of 0.9 eV is HSE06's by our DFT code. These values leave out spin–orbit coupling, which narrows the ground state's gap by 0.14 eV. The step from the perfect cell's highest filled level to the valence-band top is 0.42 eV, by two HSE06 runs in our DFT code on r²SCAN+rVV10's structures: the perfect supercell at its one k-point, and the crystal's own cell on a k-mesh. Having only one k-point shifts that level, usually downwards through the exact exchange, and counting the step from it cancels that error.", "As the Fermi level rises through the gap, the defect's charge goes from +2 to +1, then −1. (+2/+1) lies 0.06 eV above the valence-band top and 0.88 eV below the conduction-band bottom. (+1/−1) lies 0.69 eV above the valence-band top and 0.24 eV below the conduction-band bottom. It takes more than one electron at once (negative U), and there the charge 0 lies 0.16 eV higher.", "Counting from the valence-band top, the study from r²SCAN+rVV10's energies, in the same gap, has (+2/+1) at 0.04 eV; (+1/−1) at 0.60 eV.", "At a charge of +2, with one unpaired electron and 67% of the atoms' spin on four Sb, it has 4 Sb at 2.95 Å, where Cd had 4 Sb at 2.80 Å. At a charge of +1, it has 4 Sb at 2.94 to 2.98 Å, where Cd had 4 Sb at 2.80 Å. At a charge of −1, it has 4 Sb at 2.86 to 3.48 Å and 1 Cd at 2.91 Å, where Cd had 4 Sb at 2.80 Å, and lies 1.2 Å off the site, and one Sb atom has moved 1.0 Å away from the defect's site.", "That near the valence-band top, and at so high a charge, (+2/+1) may not lie in the gap at all, given the error of the correction for the cell's size."]}, "run_times": {"this_property": ["Our DFT code, r²SCAN single point, 2 runs (8 atoms): 6 s (36 k-points) and 9 s (200 k-points) on 4 vCPUs (AMD EPYC).", "Our DFT code, r²SCAN single point with band energies, 2 runs (8 atoms, 5×5×5 k-mesh): 9 s (bands at 3 k-points) and 19 s (bands at 61 k-points) on 4 vCPUs (AMD EPYC).", "Our DFT code, HSE06 single point with band energies (8 atoms, 75 k-points, bands at 2 k-points): 62 s on 16 vCPUs (AMD EPYC).", "Our DFT code, r²SCAN single point with band energies (8 atoms, 75 k-points, bands at 4 k-points): 15 s on 4 vCPUs (Intel Xeon).", "Our DFT code, r²SCAN DFPT Γ-point phonons, permittivity and Born charges with their ground state (8 atoms, 200 k-points, further k-points of its own for the field's response): 1.9 min on 16 vCPUs (Intel Xeon).", "pydefect, finite-size charge corrections, 34 runs: 2 to 4 s each on 4 vCPUs (AMD EPYC), summing to 90 s.", "Our DFT code, HSE06 single point of the perfect supercell for the step to the valence-band top (48 atoms, 1 k-point): 27 s on 16 vCPUs (Intel Xeon).", "Our DFT code, HSE06 single point with band edges for the step to the valence-band top (8 atoms, 125 k-points): 28 s on 16 vCPUs (Intel Xeon).", "Its runs, timed or not, include those on the perfect crystal, and the semilocal search for the defect's structures."]}}